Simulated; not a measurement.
{"film": "Mo", "face": "Mo(110)", "precursor": "MoH2(EtCp)2", "co_reactants": ["H2O"], "abbreviations": {"EtCpH": "1-ethylcyclopentadiene, C7H10", "EtCp": "ethylcyclopentadienyl, C7H9"}, "about": "A calculated cycle of thermal atomic layer deposition (ALD), in growth on one face of the film itself, so it says nothing of nucleation on another material. Its values are calculated, and use a measurement only where they say so. The precursor and the process may never have been tried, and volatility wasn't calculated. * marks an adsorbed species, (g) a gas and (s) a solid. Formulas show which atoms are joined, and no multiple bonds.", "caveat": "In rev-vdW-DF2's tests of this slab with Cl, CO and an adatom, a finer k-mesh than the energies' moved an energy of adsorption by up to 0.03 eV (1.5%), a wider cell (where the site was the same) by 0.02 eV (0.8%), and more held layers by 0.02 eV (0.9%), where the percentages are of those energies' mean size. ", "series": ["Thermal ALD on Mo(110) with H2O, in which the metal's precursor changes", "Thermal ALD on Mo(110) from MoH2(EtCp)2, in which the co-reactant changes", "Thermal ALD from MoH2(EtCp)2 and H2O, in which the film or its face changes"], "conditions": "MoH2(EtCp)2 at 10 Pa for 2 s, then H2O at 100 Pa for 10 s, each followed by 5 s in vacuum.", "method": {"slab": "The slab was cut from the crystal at rev-vdW-DF2's lattice (a = 3.149 Å), and is 6.7 Å thick, with its lowest 50% of atoms held.", "dft": "Plane-wave PAW DFT in our DFT code. Each adsorbed fragment and each step was calculated alone on a slab about 11 to 14 Å wide. Learned potentials proposed poses and paths, and rev-vdW-DF2 gave the structures and the adsorbates' harmonic vibrations. r²SCAN+rVV10, optB88-vdW and RPBE are single points on those. optB88-vdW is close kin to rev-vdW-DF2, so their agreement shows little. RPBE has no dispersion, and can leave a molecule unbound on those structures, which acts as a false barrier to its landing, so its kinetics means little for bulky precursors.", "network": "The steps were listed by rule: the loss of each ligand, the scissions of small fragments, chosen transfers of H and of ligands, and the ways to volatile products. A step outside that list may be faster. A metal complex or silane that any of our cycles doses is taken only in the pose in which it lands, even where a step makes it on the face. Some have a form that is lower by 0.2 to about 2 eV, so such a step can be far too slow. A larger ligand breaks down only by the one or two routes that a rough search with the learned potential PET-MAD found easiest, and takes H in one order. That choice matters: for one Ru precursor, adding other cycles' carbon fragments cut the growth 7 to 600 times, and the precursor's own deposition thousands of times.", "rates": "Harmonic transition-state theory, on the adsorbates' own modes less a saddle's lowest, with those under 50 cm⁻¹ raised to that, and ideal gases with their full entropy. There's no tunnelling, and equivalent paths count once. Diffusion and a molecule's landing in its adsorbed state are assumed to have no barrier. An atom joins or leaves a solid, with no barrier, as a bare adatom. On a flat face a lone one usually lies well above the solid, so the last ligand may leave more easily at a real step or island. A metal atom can also do so with one of the face's O, as at a kink, and in a further run with one halogen. Either can give etching, which may or may not be real. Where DFT's layers of a compound film's own elements, or of Al or Zn, gather into islands, atoms also pass straight between those and the solids, which can speed etching as well as growth, though a step's values are a lone adatom's. Other atoms first have to leave theirs.", "simulation": "Our own mean-field rate equations, with 15 sites a nm² and nothing fitted to measurements, ran from the clean face for up to 100 cycles. Residues can go on building up for thousands, so even a growth that isn't marked as still changing may later fall, or stop. By-products never return, one with a metal, Si or B but no C or H leaves no faster than its vapour pressure in that functional allows (where it isn't also a reactant, and the calculated solids and 100 Pa of O2 can make it up; RPBE's is often many powers of ten above the others', and can give false etching), and the face keeps its structure. In a cycle, residues stay on top and block the face, and a solid that their chemical potentials favour is only noted. The precursor was also run by itself, on the steps that all its cycles on this face share, and once more with its metal's carbides, nitrides, oxides and phosphides free to grow and one atomic layer of the film within reach. Any carbon of its own can also become graphite, with no barrier, in a third such run, and in no other. In those three its own O, and its N except on a nitride, are crowded as its other fragments are. No other solid has a surface of its own, so the model can miss the growth of an oxide that ends a real window. The cycles ended sooner only where they repeated exactly, or were very slow to integrate. Any others are marked as still changing if their deposit varied by over 5% plus 0.005 atoms a nm² in the last 30, unless they swing. A swing's mean can depend on the time steps. Bare foreign adatoms that are under 1e-20 a site name no solid, unless the face also holds islands of them, or bare carbon chains.", "crowding": "A fragment's binding weakens as in DFT's layers of it, or of one with the same two or more atoms other than H, and steeply beyond the densest, which a small cell can make too sharp for a large ligand. Any other, and NH3, is raised by the layer's spreading pressure times its van der Waals footprint, and if it's volatile by at most its binding. Any attraction in DFT's layers is left out, unless single atoms gather into islands. A gas with a calculated vapour pressure counts as volatile above 1e-4 Pa, a sharp switch that can itself start or stop the growth. Only this cycle's own layers lend their curves, so another cycle on this face may crowd the same fragment differently. A molecule that may lie on top of the layer takes almost no room, so one that evaporates slowly can pile up past a layer. A metal complex's saddle is raised as its reactants are, and any other by the mean of its two sides. There are no hydrogen bonds between unlike species, so NH3 and H2O are hindered too much. In 5678 of our rev-vdW-DF2 calculations of a fragment or a saddle in a layer of another, made after this rule was chosen, the mean rise was 0.52 eV, and 0.80 eV by this rule, whose mean error was 0.50 eV (77% of the rises' mean size). 40% of those layers were of O, CO, Cl or F, and 75% on pure metals. A full layer can jam, since a step's products need their whole size in it, which can give a false lack of growth. Growth can be very sensitive to those sizes: making one residue 7% smaller cut one cycle's a hundredfold, and giving fragments that differ only in H their own sizes, in place of one, moved some onsets by over 200 K, in several functionals alike. The model also assumes that H crowds only H, that bare metal atoms crowd only each other, that a co-reactant's own O, N, halogen, Si, B, Al or Zn species crowd only each other (but for O beside a halide or oxide precursor), and that all the rest crowd each other. In DFT's layers those groups do crowd each other. The assumption stands in for a real layer's defects and for reactions on top of it, so the groups' amounts can add up to more than a real face holds. One further run has a single group. Where a layer was calculated in two cells, and its lone fragment binds more strongly in the wider one than in the narrower, that gain counts as part of the crowding here, also for the fragments that take its curve, and so isn't in the printed steps."}, "checks_against_measurements": ["This model missed our pass mark against published processes (70% of each outcome right, and temperatures within 50 K, better than guessing their median and 75% in order). So did an earlier version, whose cases guided its changes. It ran at its own doses, on flat faces, and is fitted to no case, but wasn't built blind to any. Growth counted, self-limited or not, at any temperature that the paper tried, unless one foreign solid stayed favoured. The figures are rev-vdW-DF2's. Its new cases are too few for a pass. Of 6 processes that grew the metal, it grew it in 3, but all of those are just old cases with one more dose. In 6 that grew an oxide or a nitride, it grew no metal, but nothing else either. For 7 precursors, its temperatures of decomposition were a mean 219 K from the published ones (42% of the absolute temperature; +162 K with its sign), or 120 K (23%; +40 K) if their carbon can become graphite, against 85 K for guessing their median. Many of the published ones are only upper bounds, and one is disputed. On the old cases, which are no test of the changes, it grew the metal in 19 of the 24 that did (RPBE in 4, and rev-vdW-DF2 in 2 if every adsorbate crowds every other), and wrongly in 3 of the 11 that didn't. It was off by 78 K (16%; +58 K) in 18 lowest reported temperatures of growth, against 47 K for guessing, and by 267 K (50%; +255 K) in 8 of decomposition, or 126 K (24%; +37 K) with graphite, against 86 K. Temperatures outside 50 to 650 °C count as those ends, and without graphite 9 of the 15 precursors didn't decompose below 650 °C. Most of the processes that grew the metal burn the ligands of Ru, Rh or Ir, and none confirms the model's growth from a chloride, or of a silicide or an aluminide.", "Against the tabulated enthalpies of 26 whole reactions of 12 precursors (halides, carbonyls and RuO₄), for each molecule of precursor, the mean absolute error was 1.57 eV (47% of the mean size) in rev-vdW-DF2, 1.59 (47%) in r²SCAN+rVV10, 1.94 (57%) in optB88-vdW and 1.76 (52%) in RPBE. Every one was too far uphill in every method, so the methods' spread doesn't show this error. VASP repeated three of them in all but RPBE, and was a further 0.05 to 0.36 eV uphill (2% to 13% of the error). In rev-vdW-DF2, 93 differences between them of over 0.3 eV (5.1 on average) were 15% off, and 95% had the right sign. So rev-vdW-DF2 missed our pass mark (0.5 eV and 15%). For 3 that burn two precursors' ligands, the mean absolute error was 5.53 eV (8.9% of the mean size) in rev-vdW-DF2, 4.46 (7.1%) in r²SCAN+rVV10, 5.67 (9.1%) in optB88-vdW and 4.88 (7.8%) in RPBE. So rev-vdW-DF2 missed our pass mark (the same).", "Against 15 barriers of small molecules on Ru, Rh, Ir and NiAl, derived from measurements (three are those of functionals that match molecular beams, one of them RPBE), the mean absolute error was 0.41 eV (46% of the mean size) in rev-vdW-DF2, 0.50 (55%) in r²SCAN+rVV10, 0.35 (39%) in optB88-vdW and 0.16 (18%) in RPBE. On average rev-vdW-DF2 put the 7 from the gas 0.56 eV (77%) too low, the 5 splittings on the surface 0.29 eV (31%) too low and the 3 recombinations 0.28 eV (22%) too high. In rev-vdW-DF2, 29 differences between them of over 0.2 eV (0.87 on average) were 58% off, and 86% had the right sign. So rev-vdW-DF2 missed our pass mark (0.2 eV and 25%, with differences under 50% off and 85% right in sign). RPBE met it. Trends between faces are barely tested. No measured case had a halogen, a precursor or a large ligand, or was on Mo or a silicide.", "Against 9 binding energies of H, O and small molecules on Ru, Rh and Ir, derived from measurements, the mean absolute error was 0.33 eV (29% of the mean size) in rev-vdW-DF2, 0.49 (43%) in r²SCAN+rVV10, 0.33 (29%) in optB88-vdW and 0.29 (25%) in RPBE. In rev-vdW-DF2, all of them were too strong. RPBE's error is mostly that of NH₃ and two alkanes, which it binds too weakly or not at all. In rev-vdW-DF2, 7 differences between them of over 0.2 eV (0.61 on average) were 25% off, and 100% had the right sign. So rev-vdW-DF2 missed our pass mark (0.2 eV and 25%, with differences under 50% off and 85% right in sign). Trends between faces are barely tested. No measured case had a halogen, a precursor or a large ligand, or was on Mo or a compound."], "this_network": {"fragments": 76, "steps": {"with a saddle": 108, "with no saddle on their lowest proposed path": 1, "with an estimated top": 5, "dropped, since a fragment of theirs falls apart by itself": 1}, "layers": 11}, "how_steps_are_given": "Each functional's list is the reaction energy and the barrier (electronic, in eV), and log10 of the rate constant per second at 200, 300 and 400 °C. All are for the bare face, and count from reactants that lie apart, so crowding changes them. A rate is the constant times each reactant's coverage, and a landing's is for one site at its dose's pressure. The bonds and the prefactor are rev-vdW-DF2's, and the prefactor goes with the electronic barrier at 300 °C. The lists of fastest steps rank only scissions, chosen transfers and desorption, and not additions or most other reverse steps, which may be faster.", "cycle": {"simulation": "rev-vdW-DF2's at 400 °C", "outcome": "self-limited growth, with solid MoC favoured", "its last cycle's balance for each Mo atom, to two figures, without traces but with side reactions, which an endless supply of gas can make huge": "MoH2(EtCp)2(g) + 14 H2O(g) → Mo(s) + 0.49 CO2(g) + 14 CO(g) + 24 H2(g)", "route": "One closed route along that cycle's net flows, for one unit of Mo. Others run beside it, so its net reaction needn't be the balance.", "net": {"reaction": "MoH2(EtCp)2(g) + 14 H2O(g) → Mo(s) + 14 CO(g) + 24 H2(g)", "electronic energy, and free energy at 200, 300 and 400 °C with each gas at 1 bar, in eV": {"rev-vdW-DF2": [24.55, 5.03, 2.0, -1.07], "r²SCAN+rVV10": [27.3, 7.77, 4.75, 1.68], "optB88-vdW": [22.9, 3.38, 0.35, -2.72], "RPBE": [21.92, 2.4, -0.63, -3.7]}, "agreement": "The functionals disagree on the sign at 300 °C, where they differ by up to 5.38 eV, or 278% of its mean size.", "by_other_methods": {"about": "Enthalpy at 298 K, partly from measurement. The gases and the solid's free atoms are in each method, in Gaussians, with rev-vdW-DF2's vibrations. The atoms condense by their elements' measured enthalpies of sublimation (CRC Handbook, 2000), and a compound forms from its elements in rev-vdW-DF2. It has no spin–orbit coupling, whose lowering of a heavy atom would put deposition further downhill. No rate or simulation uses it. Against the tabulated enthalpies of 12 reductions of gaseous halides and oxides by H₂, the mean absolute error was 0.46 eV (20% of the mean size) in ωB97M-V, 0.55 (23%) in ωB97M(2) and 0.35 (15%) in CCSD(T). So ωB97M-V missed our pass mark (0.5 eV and 15%). On the 26 reactions by which the slabs' methods were checked, the mean absolute error was 0.72 eV (21% of the mean size) in ωB97M-V, 0.85 (25%) in ωB97M(2) and 0.32 (9.4%) in CCSD(T). On the 3 that burn ligands, the mean absolute error was 1.68 eV (2.7% of the mean size) in ωB97M-V, 1.68 (2.7%) in ωB97M(2) and 0.32 (2.1%) in CCSD(T) (on the 1 that gave a value). No scored case had Rh or Ir.", "enthalpy_at_25_°C_eV": {"CCSD(T)": 17.37, "ωB97M-V": 17.8, "ωB97M(2)": 17.87}}}, "doses": [{"dose": "MoH2(EtCp)2", "sum": "MoH2(EtCp)2(g) → Mo(s) + 2 CCCHCHCCC* + 8 H2(g)", "steps": [{"step": "MoH2(EtCp)2(g) → MoH2(EtCp)2*", "rev-vdW-DF2": [-4.77, 0.0, 3.7, 3.6, 3.6], "r²SCAN+rVV10": [-5.22, 0.0, 3.7, 3.6, 3.6], "optB88-vdW": [-4.59, 0.0, 3.7, 3.6, 3.6], "RPBE": [-2.17, 0.0, 3.7, 3.6, 3.6]}, {"step": "MoH2(EtCp)2* → MoH2(cyclo[C(CHCH3)CHCHCHCH])(EtCp)* + H*", "rev-vdW-DF2": [-0.75, 0.3, 10.7, 11.0, 11.3], "r²SCAN+rVV10": [-0.9, 0.3, 10.7, 11.1, 11.3], "optB88-vdW": [-0.67, 0.35, 10.2, 10.6, 11.0], "RPBE": [-0.26, 0.48, 8.8, 9.5, 10.0], "bonds_at_the_saddle": "C–H 1.46 Å", "log10_prefactor": 13.7}, {"step": "MoH2(cyclo[C(CHCH3)CHCHCHCH])(EtCp)* → MoH2(EtCp)* + cyclo[C(CHCH3)CHCHCHCH]*", "rev-vdW-DF2": [-0.28, 0.23, 10.4, 10.9, 11.2], "r²SCAN+rVV10": [-0.33, 0.25, 10.2, 10.7, 11.1], "optB88-vdW": [-0.36, 0.18, 11.0, 11.4, 11.6], "RPBE": [-0.69, 0.1, 11.8, 12.0, 12.2], "bonds_at_the_saddle": "Mo–C 2.99 Å", "log10_prefactor": 12.9}, {"step": "MoH2(EtCp)* → MoH(EtCp)* + H*", "rev-vdW-DF2": [-0.13, 0.28, 10.5, 11.0, 11.3], "r²SCAN+rVV10": [-0.13, 0.33, 10.0, 10.6, 11.0], "optB88-vdW": [0.04, 0.27, 10.6, 11.1, 11.4], "RPBE": [0.63, 0.63, 6.9, 7.9, 8.6], "bonds_at_the_saddle": "Mo–H 2.56 Å", "log10_prefactor": 13.5}, {"step": "MoH(EtCp)* → Mo(EtCp)* + H*", "rev-vdW-DF2": [0.06, 7.1, 8.4, 9.2], "r²SCAN+rVV10": [0.04, 0.55, 7.0, 8.2, 9.1], "optB88-vdW": [0.06, 0.34, 9.2, 10.1, 10.7], "RPBE": [0.07, 0.07, 12.5, 12.6, 12.8], "bonds_at_the_saddle": "Mo–H 2.68 Å", "log10_prefactor": 13.1}, {"step": "Mo(EtCp)* → Mo(cyclo[C(CHCH3)CHCHCHCH])* + H*", "rev-vdW-DF2": [-0.63, 0.27, 11.0, 11.3, 11.5], "r²SCAN+rVV10": [-0.76, 0.28, 10.9, 11.2, 11.5], "optB88-vdW": [0.33, 10.3, 10.7, 11.1], "RPBE": [-0.39, 0.36, 10.0, 10.5, 10.8], "bonds_at_the_saddle": "C–H 1.48 Å", "log10_prefactor": 13.7}, {"step": "Mo(cyclo[C(CHCH3)CHCHCHCH])* → Mo* + cyclo[C(CHCH3)CHCHCHCH]*", "rev-vdW-DF2": [-0.04, 0.18, 11.1, 11.5, 11.7], "r²SCAN+rVV10": [-0.01, 0.22, 10.6, 11.0, 11.4], "optB88-vdW": [-0.12, 0.12, 11.7, 12.0, 12.2], "RPBE": [-0.2, 0.11, 11.9, 12.1, 12.2], "bonds_at_the_saddle": "Mo–C 3.06 Å", "log10_prefactor": 13.0}, {"step": "cyclo[C(CHCH3)CHCHCHCH]* → cyclo[C(CHCH2)CHCHCHCH]* + H*", "times": "2", "rev-vdW-DF2": [-0.79, 0.33, 10.6, 11.0, 11.3], "r²SCAN+rVV10": [-0.88, 0.3, 10.9, 11.2, 11.5], "optB88-vdW": [-0.74, 0.41, 9.8, 10.3, 10.7], "RPBE": [-0.67, 0.39, 10.0, 10.5, 10.9], "bonds_at_the_saddle": "C–H 1.51 Å", "log10_prefactor": 13.9}, {"step": "cyclo[C(CHCH2)CHCHCHCH]* → cyclo[C(CHCH)CHCHCHCH]* + H*", "times": "2", "rev-vdW-DF2": [-0.38, 0.72, 6.7, 7.8, 8.6], "r²SCAN+rVV10": [-0.45, 0.72, 6.7, 7.8, 8.6], "optB88-vdW": [-0.33, 0.79, 5.9, 7.1, 8.0], "RPBE": [-0.32, 0.76, 6.2, 7.4, 8.2], "bonds_at_the_saddle": "C–H 1.45 Å", "log10_prefactor": 14.1}, {"step": "cyclo[C(CHCH)CHCHCHCH]* → cyclo[C(CHC)CHCHCHCH]* + H*", "times": "2", "rev-vdW-DF2": [-0.25, 0.64, 7.3, 8.4, 9.1], "r²SCAN+rVV10": [-0.31, 0.71, 6.6, 7.8, 8.6], "optB88-vdW": [-0.25, 0.63, 7.5, 8.5, 9.2], "RPBE": [-0.24, 0.62, 7.5, 8.6, 9.3], "bonds_at_the_saddle": "C–H 1.72 Å", "log10_prefactor": 14.0}, {"step": "cyclo[C(CHC)CHCHCHCH]* → cyclo[C(CC)CHCHCHCH]* + H*", "times": "2", "rev-vdW-DF2": [-0.19, 0.79, 6.1, 7.4, 8.3], "r²SCAN+rVV10": [-0.27, 0.79, 6.1, 7.3, 8.2], "optB88-vdW": [-0.15, 0.85, 5.4, 6.8, 7.8], "RPBE": [-0.15, 0.84, 5.6, 6.9, 7.9], "bonds_at_the_saddle": "C–H 1.52 Å", "log10_prefactor": 14.3}, {"step": "cyclo[C(CC)CHCHCHCH]* → CHCHCHCHCCC*", "times": "2", "rev-vdW-DF2": [-0.13, 0.93, 4.0, 5.6, 6.8], "r²SCAN+rVV10": [-0.21, 0.94, 3.9, 5.6, 6.7], "optB88-vdW": [-0.09, 0.98, 3.5, 5.3, 6.5], "RPBE": [-0.11, 0.97, 3.6, 5.3, 6.5], "bonds_at_the_saddle": "C–C 2.00 Å", "log10_prefactor": 13.8}, {"step": "CHCHCHCHCCC* → CCHCHCHCCC* + H*", "times": "2", "rev-vdW-DF2": [-0.43, 0.42, 9.8, 10.4, 10.9], "r²SCAN+rVV10": [-0.51, 0.44, 9.7, 10.3, 10.8], "optB88-vdW": [-0.43, 0.45, 9.5, 10.2, 10.7], "RPBE": [-0.44, 0.44, 9.6, 10.3, 10.8], "bonds_at_the_saddle": "C–H 1.55 Å", "log10_prefactor": 14.1}, {"step": "CCHCHCHCCC* → CCCHCHCCC* + H*", "times": "2", "rev-vdW-DF2": [-0.52, 0.51, 8.5, 9.3, 9.8], "r²SCAN+rVV10": [-0.63, 0.48, 8.8, 9.5, 10.0], "optB88-vdW": [-0.48, 0.57, 7.9, 8.8, 9.4], "RPBE": [-0.45, 0.61, 7.4, 8.4, 9.1], "bonds_at_the_saddle": "C–H 1.51 Å", "log10_prefactor": 13.8}, {"step": "2 H* → H2*, with no saddle by assumption", "times": "8", "note": "Many starts of H2* fell apart as they relaxed on the learned potential PET-MAD, so the simulation lets it split and rejoin with no saddle, beside any path that has one. DFT didn't test that.", "reaction_energy_eV": {"rev-vdW-DF2": 1.01, "r²SCAN+rVV10": 1.13, "optB88-vdW": 0.99, "RPBE": 0.95}}, {"step": "H2* → H2(g)", "times": "8", "rev-vdW-DF2": [0.4, 0.4, 10.5, 11.1, 11.6], "r²SCAN+rVV10": [0.49, 0.49, 9.5, 10.3, 10.9], "optB88-vdW": [0.35, 0.35, 11.0, 11.6, 11.9], "RPBE": [0.21, 0.21, 12.6, 12.8, 13.0], "log10_prefactor": 14.7}, {"step": "Mo* → Mo(s)", "reaction_energy_eV": {"rev-vdW-DF2": -1.12, "r²SCAN+rVV10": -1.18, "optB88-vdW": -1.03, "RPBE": -0.99}}]}, {"dose": "H2O", "sum": "2 CCCHCHCCC* + 14 H2O(g) → 14 CO(g) + 16 H2(g)", "steps": [{"step": "CCCHCHCCC* → CCHCHCC* + C2*", "times": "2", "rev-vdW-DF2": [-0.55, 1.05, 2.3, 4.2, 5.5], "r²SCAN+rVV10": [-0.58, 1.12, 1.5, 3.5, 5.0], "optB88-vdW": [-0.6, 1.03, 2.5, 4.3, 5.7], "RPBE": [-0.58, 1.09, 1.8, 3.8, 5.2], "bonds_at_the_saddle": "C–C 2.22 Å", "log10_prefactor": 13.4}, {"step": "CCHCHCC* → CHCC* + CHC*", "times": "2", "rev-vdW-DF2": [-0.28, 1.07, 2.7, 4.6, 5.9], "r²SCAN+rVV10": [-0.41, 1.03, 3.1, 4.9, 6.1], "optB88-vdW": [-0.2, 1.16, 1.7, 3.7, 5.1], "RPBE": [-0.21, 1.17, 1.6, 3.6, 5.1], "bonds_at_the_saddle": "C–C 1.90 Å", "log10_prefactor": 13.9}, {"step": "CHCC* → C2* + CH*", "times": "2", "rev-vdW-DF2": [-0.85, 0.48, 8.3, 9.1, 9.8], "r²SCAN+rVV10": [-0.97, 0.49, 8.2, 9.1, 9.7], "optB88-vdW": [-0.89, 0.47, 8.4, 9.2, 9.8], "RPBE": [-0.89, 0.48, 8.3, 9.2, 9.8], "bonds_at_the_saddle": "C–C 1.95 Å", "log10_prefactor": 13.4}, {"step": "H2O(g) → H2O*", "times": "14", "rev-vdW-DF2": [-0.68, 0.0, 5.3, 5.2, 5.2], "r²SCAN+rVV10": [-0.79, 0.0, 5.3, 5.2, 5.2], "optB88-vdW": [-0.69, 0.0, 5.3, 5.2, 5.2], "RPBE": [-0.29, 0.0, 5.3, 5.2, 5.2]}, {"step": "CHC* → C2* + H*", "times": "2", "rev-vdW-DF2": [-0.15, 1.0, 3.8, 5.5, 6.6], "r²SCAN+rVV10": [-0.21, 1.02, 3.6, 5.3, 6.5], "optB88-vdW": [-0.14, 1.05, 3.3, 5.1, 6.3], "RPBE": [-0.1, 1.05, 3.3, 5.0, 6.3], "bonds_at_the_saddle": "C–H 1.39 Å", "log10_prefactor": 14.3}, {"step": "H2O* → OH* + H*", "times": "14", "rev-vdW-DF2": [-1.43, 0.37, 9.9, 10.3, 10.5], "r²SCAN+rVV10": [-1.58, 0.37, 9.9, 10.3, 10.5], "optB88-vdW": [-1.45, 0.4, 9.5, 10.0, 10.3], "RPBE": [-1.17, 8.1, 8.8, 9.3], "bonds_at_the_saddle": "O–H 1.19 Å", "log10_prefactor": 13.5}, {"step": "CH* → C* + H*", "times": "2", "rev-vdW-DF2": [-0.01, 1.11, 2.3, 4.2, 5.5], "r²SCAN+rVV10": [-0.03, 1.18, 1.5, 3.5, 4.9], "optB88-vdW": [0.04, 1.17, 1.6, 3.6, 5.0], "RPBE": [0.16, 1.24, 0.9, 3.0, 4.5], "bonds_at_the_saddle": "C–H 1.53 Å", "log10_prefactor": 13.9}, {"step": "OH* → H* + O*", "times": "14", "rev-vdW-DF2": [-1.12, 0.65, 8.0, 8.9, 9.6], "r²SCAN+rVV10": [-1.17, 0.69, 7.6, 8.6, 9.3], "optB88-vdW": [-1.12, 0.7, 7.4, 8.5, 9.2], "RPBE": [-1.11, 0.64, 8.1, 9.0, 9.7], "bonds_at_the_saddle": "O–H 1.16 Å", "log10_prefactor": 14.6}, {"step": "C2* + O* → CCO*", "times": "6", "rev-vdW-DF2": [2.17, 2.7, -15.2, -10.2, -6.7], "r²SCAN+rVV10": [2.36, 2.87, -17.0, -11.7, -8.0], "optB88-vdW": [2.22, 2.74, -15.7, -10.6, -7.0], "RPBE": [1.98, 2.7, -15.2, -10.2, -6.7], "bonds_at_the_saddle": "C–O 1.58 Å", "log10_prefactor": 13.5}, {"step": "CCO* → CO* + C*", "times": "6", "rev-vdW-DF2": [-0.3, 0.84, 4.9, 6.4, 7.5], "r²SCAN+rVV10": [-0.37, 0.89, 4.4, 6.1, 7.2], "optB88-vdW": [-0.3, 0.79, 5.4, 6.9, 7.9], "RPBE": [-0.23, 0.64, 7.0, 8.2, 9.1], "bonds_at_the_saddle": "C–C 1.78 Å", "log10_prefactor": 13.9}, {"step": "C* + O* → CO*", "times": "8", "rev-vdW-DF2": [1.73, 2.56, -13.8, -9.0, -5.7], "r²SCAN+rVV10": [1.88, 2.79, -16.1, -11.0, -7.4], "optB88-vdW": [1.71, 2.54, -13.5, -8.8, -5.5], "RPBE": [1.4, 2.42, -12.3, -7.8, -4.7], "bonds_at_the_saddle": "C–O 1.88 Å", "log10_prefactor": 13.5}, {"step": "CO* → CO(g)", "times": "14", "rev-vdW-DF2": [1.97, 1.97, -4.7, -1.1, 1.4], "r²SCAN+rVV10": [2.17, 2.17, -6.7, -2.8, -0.1], "optB88-vdW": [1.91, 1.91, -4.0, -0.5, 1.8], "RPBE": [1.45, 1.45, 0.9, 3.5, 5.3], "log10_prefactor": 16.2}, {"step": "2 H* → H2*, with no saddle by assumption", "times": "16", "values": "as above"}, {"step": "H2* → H2(g)", "times": "16", "values": "as above"}]}]}, "competing_reactions": {"fastest_steps_of_each_reactant_and_ligand": {"MoH2(EtCp)2*": [{"step": "MoH2(EtCp)2* → MoH(EtCp)2* + H*, with no saddle by assumption", "note": "Many starts of MoH2(EtCp)2* fell apart as they relaxed on the learned potential PET-MAD, so the simulation lets it split and rejoin with no saddle, beside any path that has one. DFT didn't test that.", "reaction_energy_eV": {"rev-vdW-DF2": -0.23, "r²SCAN+rVV10": -0.28, "optB88-vdW": -0.23, "RPBE": 0.01}}, {"step": "MoH2(EtCp)2* → MoH(EtCp)2* + H*", "rev-vdW-DF2": [-0.23, 0.16, 12.0, 12.3, 12.4], "r²SCAN+rVV10": [-0.28, 0.18, 11.8, 12.1, 12.3], "optB88-vdW": [-0.23, 0.16, 12.0, 12.2, 12.4], "RPBE": [0.01, 0.21, 11.4, 11.8, 12.0], "bonds_at_the_saddle": "Mo–H 2.29 Å", "log10_prefactor": 13.6}, {"step": "MoH2(EtCp)2* → MoH2(cyclo[C(CHCH3)CHCHCHCH])(EtCp)* + H*", "values": "as above"}, {"step": "MoH2(EtCp)2* → MoH2(EtCp)2(g)", "rev-vdW-DF2": [4.77, 4.77, -33.8, -24.7, -18.4], "r²SCAN+rVV10": [5.22, 5.22, -38.6, -28.7, -21.8], "optB88-vdW": [4.59, 4.59, -31.9, -23.1, -17.0], "RPBE": [2.17, 2.17, -6.1, -1.9, 1.1], "log10_prefactor": 17.2}], "H2O*": [{"step": "H2O* + O* → 2 OH*", "rev-vdW-DF2": [-0.32, 0.23, 10.3, 10.5, 10.6], "r²SCAN+rVV10": [-0.41, 0.2, 10.6, 10.8, 10.9], "optB88-vdW": [-0.34, 0.25, 10.1, 10.3, 10.5], "RPBE": [-0.06, 0.45, 7.9, 8.5, 9.0], "bonds_at_the_saddle": "O–H 1.19 Å, H–O 1.23 Å", "log10_prefactor": 12.5}, {"step": "H2O* → OH* + H*", "values": "as above"}, {"step": "H2O* → H2O(g)", "rev-vdW-DF2": [0.68, 0.68, 8.4, 9.4, 10.2], "r²SCAN+rVV10": [0.79, 0.79, 7.2, 8.5, 9.3], "optB88-vdW": [0.69, 0.69, 8.3, 9.4, 10.1], "RPBE": [0.29, 0.29, 12.5, 12.9, 13.1], "log10_prefactor": 15.4}], "(EtCp)*": [{"step": "(EtCp)* → cyclo[C(CHCH3)CHCHCHCH]* + H*", "rev-vdW-DF2": [-0.65, 0.12, 12.7, 12.7, 12.7], "r²SCAN+rVV10": [-0.78, 0.1, 12.9, 12.9, 12.9], "optB88-vdW": [-0.57, 0.17, 12.2, 12.3, 12.4], "RPBE": [-0.25, 0.35, 10.3, 10.8, 11.1], "bonds_at_the_saddle": "C–H 1.47 Å", "log10_prefactor": 13.8}, {"step": "(EtCp)* → cyclo[C(CH2CH2)CHCHCHCH]* + H*", "rev-vdW-DF2": [-0.56, 0.66, 6.9, 7.8, 8.5], "r²SCAN+rVV10": [-0.67, 0.68, 6.7, 7.6, 8.3], "optB88-vdW": [-0.47, 0.73, 6.2, 7.2, 8.0], "RPBE": [-0.12, 0.99, 3.4, 4.9, 6.0], "bonds_at_the_saddle": "C–H 1.56 Å", "log10_prefactor": 13.6}]}, "the_precursor_alone": {"about": "One dose and purge of the precursor on the clean face at 400 °C, in rev-vdW-DF2's simulation.", "gases_given_off_less_taken_up_per_nm2": {"H2(g)": 13, "MoH2(EtCp)2(g)": -1.6}, "left_on_each_nm2": {"CCCHCHCCC*": 2.4, "C2*": 1.9, "C*": 0.47, "CCCHCHCC*": 0.097}, "one_of_its_routes": "MoH2(EtCp)2(g) → Mo(s) + 2 CCCHCHCCC* + 8 H2(g)", "steps": [{"step": "MoH2(EtCp)2(g) → MoH2(EtCp)2*", "values": "as above"}, {"step": "MoH2(EtCp)2* → MoH(EtCp)2* + H*, with no saddle by assumption", "values": "as above"}, {"step": "MoH(EtCp)2* → Mo(EtCp)2* + H*", "rev-vdW-DF2": [-0.23, 0.12, 12.3, 12.5, 12.7], "r²SCAN+rVV10": [-0.26, 0.16, 11.9, 12.2, 12.3], "optB88-vdW": [-0.21, 0.11, 12.5, 12.6, 12.7], "RPBE": [-0.17, 0.04, 13.0, 13.1, 13.1], "bonds_at_the_saddle": "Mo–H 2.50 Å", "log10_prefactor": 13.6}, {"step": "Mo(EtCp)2* → Mo(cyclo[C(CHCH3)CHCHCHCH])(EtCp)* + H*", "rev-vdW-DF2": [-0.56, 8.2, 9.1, 9.7], "r²SCAN+rVV10": [-0.62, 0.57, 8.0, 8.8, 9.5], "optB88-vdW": [-0.51, 0.59, 7.7, 8.6, 9.3], "RPBE": [-0.56, 0.56, 8.0, 8.9, 9.5], "bonds_at_the_saddle": "C–H 1.57 Å", "log10_prefactor": 13.8}, {"step": "Mo(cyclo[C(CHCH3)CHCHCHCH])(EtCp)* → Mo(EtCp)* + cyclo[C(CHCH3)CHCHCHCH]*", "rev-vdW-DF2": [-0.08, 0.56, 7.5, 8.5, 9.3], "r²SCAN+rVV10": [-0.16, 0.6, 7.1, 8.2, 9.0], "optB88-vdW": [0.02, 0.51, 8.0, 9.0, 9.6], "RPBE": [0.46, 0.49, 8.3, 9.2, 9.8], "bonds_at_the_saddle": "Mo–C 3.19 Å", "log10_prefactor": 13.5}, {"step": "Mo(EtCp)* → Mo(cyclo[C(CHCH3)CHCHCHCH])* + H*", "values": "as above"}, {"step": "Mo(cyclo[C(CHCH3)CHCHCHCH])* → Mo* + cyclo[C(CHCH3)CHCHCHCH]*", "values": "as above"}, {"step": "cyclo[C(CHCH3)CHCHCHCH]* → cyclo[C(CHCH2)CHCHCHCH]* + H*", "times": "2", "values": "as above"}, {"step": "cyclo[C(CHCH2)CHCHCHCH]* → cyclo[C(CHCH)CHCHCHCH]* + H*", "times": "2", "values": "as above"}, {"step": "cyclo[C(CHCH)CHCHCHCH]* → cyclo[C(CHC)CHCHCHCH]* + H*", "times": "2", "values": "as above"}, {"step": "cyclo[C(CHC)CHCHCHCH]* → cyclo[C(CC)CHCHCHCH]* + H*", "times": "2", "values": "as above"}, {"step": "cyclo[C(CC)CHCHCHCH]* → CHCHCHCHCCC*", "times": "2", "values": "as above"}, {"step": "CHCHCHCHCCC* → CCHCHCHCCC* + H*", "times": "2", "values": "as above"}, {"step": "CCHCHCHCCC* → CCCHCHCCC* + H*", "times": "2", "values": "as above"}, {"step": "2 H* → H2*, with no saddle by assumption", "times": "8", "values": "as above"}, {"step": "H2* → H2(g)", "times": "8", "values": "as above"}, {"step": "Mo* → Mo(s)", "values": "as above"}]}, "by_thermodynamics": {"about": "Each reactant's most favourable overall reaction by itself or with the film, whatever its rate, among the calculated solids and this network's gases, by rev-vdW-DF2's free energy at 300 °C.", "MoH2(EtCp)2": {"reaction": "27 Mo(s) + MoH2(EtCp)2(g) → 14 Mo2C(s) + 10 H2(g)", "electronic energy, and free energy at 200, 300 and 400 °C with each gas at 1 bar, in eV": {"rev-vdW-DF2": [-7.38, -14.75, -15.79, -16.87], "r²SCAN+rVV10": [-5.66, -13.03, -14.07, -15.15], "optB88-vdW": [-6.74, -14.11, -15.15, -16.23], "RPBE": [-3.72, -11.09, -12.13, -13.21]}, "agreement": "The functionals agree on the sign at 300 °C, where they differ by up to 3.66 eV, or 26% of its mean size."}, "H2O": {"reaction": "1/2 Mo(s) + H2O(g) → 1/2 MoO2(s) + H2(g)", "electronic energy, and free energy at 200, 300 and 400 °C with each gas at 1 bar, in eV": {"rev-vdW-DF2": [-0.71, -0.67, -0.63, -0.59], "r²SCAN+rVV10": [-0.76, -0.72, -0.67, -0.63], "optB88-vdW": [-0.9, -0.86, -0.81, -0.77], "RPBE": [-0.23, -0.19, -0.15, -0.11]}, "agreement": "The functionals agree on the sign at 300 °C, where they differ by up to 0.66 eV, or 117% of its mean size."}}, "decomposition_in_the_gas": {"method": "Single points in Gaussian bases in our DFT code, on PBE0-D3(BJ) structures, for the single steps that a search with the learned potential OrbMol-v2 found likeliest. Saddles have transition-state theory's rates, and bonds that break without one a ceiling, from rejoining at every collision. The rates are for 10 Pa of the vapour in 100 Pa of N2, and are forward ones alone, so less is lost where the products rejoin. Surfaces, chains and routes of several steps aren't counted, and can be far faster. Against 5 measured rates of silanes' and aluminium alkyls' eliminations at high pressure, the rates were off by a mean factor of 18.1 in ωB97M-V, 19.8 in PBE0-D3(BJ) and 86.0 in r²SCAN-D4. As free-energy barriers, in ωB97M-V, 8 differences between them of over 0.2 eV (0.68 on average) were 29% off, and 100% had the right sign. So ωB97M-V missed our pass mark (tenfold, with differences under 50% off and 85% right in sign). No transition metal's rate was checked, nor the slowing at low pressure. These rates aren't in the simulation.", "MoH2(EtCp)2": {"fastest_at_400_°C": "MoH2(EtCp)2 → Mo(EtCp)2 + H2", "doubts": ["Some of these results are doubtful; see the notes after them."], "log10 of a ceiling on the calculated channels' forward rate per second at 200, 300 and 400 °C": {"ωB97M-V": [5.8, 6.7, 6.8], "PBE0-D3(BJ)": [5.5, 6.7, 6.8], "r²SCAN-D4": [5.2, 6.6, 6.8], "ωB97M(2)": [2.7, 5.3, 6.6]}, "notes_on_the_results": {"doubts": ["The fastest channel, MoH2(EtCp)2 → Mo(EtCp)2 + H2, needs a change of spin, so its real rate may be lower by many powers of ten."]}}, "H2O": {"fastest_at_400_°C": "H2O → OH + H", "log10 of a ceiling on the calculated channels' forward rate per second at 200, 300 and 400 °C": {"ωB97M-V": [-45.4, -36.0, -29.4], "PBE0-D3(BJ)": [-44.1, -35.0, -28.5], "r²SCAN-D4": [-44.1, -34.9, -28.5], "ωB97M(2)": [-45.7, -36.3, -29.6], "CCSD(T)": [-45.7, -36.3, -29.6]}}}}, "simulated_growth": {"about": "Simulated every 25 °C. Growth is the metal's atoms a nm² in the last cycle, and counts from 0.15. It's unlimited, as in chemical vapour deposition, if it's over 30 or if a dose of the precursor by itself still deposits over a quarter as much after 200 to 1,900 s of it, on the shared steps, which lack any traps or routes that this cycle's add. That deposit may then still be changing, by tenfold or more. What one reactant deposits otherwise is named at about that share, and etching is a net loss of the metal. Such rates assume an endless supply of gas. Self-limited growth needn't be saturated, since the cycle may clear the residues that stop a reactant by itself. A window is where growth is self-limited, the metal's share of the deposit is within 9 at.% of the film's, the precursor doesn't go on depositing with its residues, and no foreign solid is named. One is named only if it's favoured at the end of every dose (in unlimited growth, of the precursor's), among the elements and the incomplete set of compounds, nearly all binary, that were calculated. The face also has to hold over one atom a nm² of each of its foreign elements, even if only in whole ligands, so a solid may be favoured within a window too. Of several, the one that gains most for each of its atoms is named, though another may be more stable. Where the cycles swing, and no solid passes that test in all of them, one that passes it in over half of them is named. Wherever growth passed those tests as self-limited, up to five cycles were also run with the precursor's dose 100 times as long, and likewise with that of any co-reactant with Al or Zn. The precursor's part of a deposit is its metal, and that co-reactant's is all the rest. Unless that part was then under 4.5 atoms a nm², or under 7.5 times the usual growth, whole runs followed with the dose 10 and 100 times as long, and one that swings gives its mean. A rise from one length to the next is steep if each usual dose's length adds over 0.15 atoms a nm², and over a quarter of the usual growth. Growth doesn't count as self-limited where that part passes 45 atoms a nm² (80 for the precursor on a metal, with a co-reactant of Si or B, or with one of Al or Zn where the precursor alone deposits under 0.15) with or after a steep rise, even if it then levels off. Where the hundredfold dose gave under 45, but over 13.5 and over 22.5 times the usual growth, a dose 1,000 times as long was run too, which counts only if its own rise is steep. All those runs start from the clean face, which a longer dose can poison sooner, so a rise can be missed. The amounts are given up to 400 °C, and not for the further runs. All four functionals put every checked deposition from a halide, a carbonyl or RuO4 too far uphill, by about half of its enthalpy's mean size, so a lack of growth, or etching, may be false even where they agree.", "doubt": "As the precursor lands, a ligand already lets go of much of its hold on the metal, so its binding includes that, and its first barriers aren't those of the whole molecule. Whether a search finds such a form is partly chance, and can make similar precursors' binding differ by over 2 eV. The precursor's carbon has no sink in the model's main runs, so any that stays shuts the face, and limits the growth by assumption. A lack of deposition by the precursor alone, or a window's upper end, is therefore no sign that it's stable. In the other limit, if its carbon can also become graphite with no barrier, which may be too easy, the precursor alone first goes on depositing at 200 °C in rev-vdW-DF2. Only bare C atoms and chains become graphite, so any other fragments can jam the face, and delay that by over 100 K. Growth counts as self-limited at 350 to 400 °C in RPBE, though it's unlimited at a lower temperature. Only thresholds tell the two apart, so it may still rise in step with the dose. Near or below the simulated amounts of O*, DFT's layers rebuild the face or react, so their saturation is unsure, and a real face may go on reacting.", "rev-vdW-DF2": {"outcomes": {"50 to 250 °C": "no growth of Mo, with solid MoO2 favoured", "275 to 300 °C": "no growth of Mo, with solid C favoured", "325 to 350 °C": "no growth of Mo, with solid MoC favoured", "375 to 400 °C": "self-limited growth, with solid MoC favoured", "425 °C": "self-limited growth, with solid Mo2C favoured", "450 to 650 °C": "self-limited growth"}, "°C": [100, 150, 200, 250, 300, 350, 400], "Mo in a cycle": [0, 0, 0, 0, 0, 0.11, 0.52], "Mo from the precursor alone, with no sink for its carbon": [0, 0, 0, 0, 0, 0, 0], "Mo from the precursor alone, if its residues can form solids, and its carbon graphite, with no barrier": [0, 0, 0.97, 1.9, 5.7, 57, 470], "C left in broken ligands by its first dose": [24, 24, 25, 25, 25, 24, 22], "at_350_°C_where_the_cycles_give_no_growth": {"left_on_each_nm2": {"O*": 14, "C2*": 5.9, "C*": 1.3}, "most_limiting_step": "C* + O* → CO*, in the dose and purge of H2O. Its barrier on the bare face is 2.56 eV. Made ten times faster both ways, it raises the growth a few cycles later from 0.11 to 0.18, the most of 22 tried that pile up no residue. Over the last 20 of 200 more cycles the mean growth is 0.17 with that haste, and 0.11 without."}}, "r²SCAN+rVV10": {"outcomes": {"50 to 275 °C": "no growth of Mo, with solid MoO2 favoured", "300 to 325 °C": "no growth of Mo, with solid C favoured", "350 to 375 °C": "no growth of Mo, with solid MoC favoured", "400 to 450 °C": "self-limited growth, with solid MoC favoured", "475 °C": "self-limited growth, with solid Mo2C favoured", "500 to 650 °C": "self-limited growth"}, "°C": [100, 150, 200, 250, 300, 350, 400], "Mo in a cycle": [0, 0, 0, 0, 0, 0.042, 0.22], "Mo from the precursor alone, with no sink for its carbon": [0, 0, 0, 0, 0, 0, 0], "Mo from the precursor alone, if its residues can form solids, and its carbon graphite, with no barrier": [0, 0, 0, 1.8, 2.0, 6.0, 48], "still_changing_in_the_last_cycle": "325 °C", "C left in broken ligands by its first dose": [23, 24, 24, 25, 25, 24, 22], "at_375_°C_where_the_cycles_give_no_growth": {"left_on_each_nm2": {"O*": 14, "C2*": 6.3, "C*": 0.72}, "most_limiting_step": "H2O* + O* → 2 OH*, in the dose and purge of H2O. Its barrier on the bare face is 0.20 eV. Made ten times faster both ways, it raises the growth a few cycles later from 0.099 to 0.27, the most of 26 tried that pile up no residue. Over the last 20 of 200 more cycles the mean growth is 0.25 with that haste, and 0.099 without."}}, "optB88-vdW": {"outcomes": {"50 to 275 °C": "no growth of Mo, with solid MoO2 favoured", "300 to 350 °C": "no growth of Mo, with solid C favoured", "375 to 400 °C": "self-limited growth, with solid MoC favoured", "425 °C": "self-limited growth, with solid Mo2C favoured", "450 to 650 °C": "self-limited growth"}, "°C": [100, 150, 200, 250, 300, 350, 400], "Mo in a cycle": [0, 0, 0, 0, 0, 0.099, 0.51], "Mo from the precursor alone, with no sink for its carbon": [0, 0, 0, 0, 0, 0, 0], "Mo from the precursor alone, if its residues can form solids, and its carbon graphite, with no barrier": [0, 0, 0.41, 1.8, 3.1, 25, 210], "where_the_layer_swings_from_cycle_to_cycle_so_that_the_last_ones'_mean_is_given": "375 °C", "C left in broken ligands by its first dose": [24, 24, 25, 25, 25, 24, 22], "at_350_°C_where_the_cycles_give_no_growth": {"left_on_each_nm2": {"O*": 14, "C2*": 5.5, "C*": 1.5, "CCCHCHCC*": 0.13}, "most_limiting_step": "C* + O* → CO*, in the dose and purge of H2O. Its barrier on the bare face is 2.54 eV. Made ten times faster both ways, it raises the growth a few cycles later from 0.099 to 0.24, the most of 24 tried that pile up no residue. Over the last 20 of 200 more cycles the mean growth is 0.22 with that haste, and 0.099 without."}}, "RPBE": {"outcomes": {"50 to 100 °C": "no growth of Mo, with solid Mo2C favoured", "125 °C": "unlimited growth, with solid Mo2C favoured", "150 to 225 °C": "no growth of Mo, with solid Mo2C favoured", "250 to 325 °C": "no growth of Mo, with solid C favoured; the precursor by itself deposits more if its residues can form Mo2C", "350 to 400 °C": "self-limited growth, with solid Mo2C favoured; the precursor by itself deposits more if its residues can form Mo2C", "425 to 500 °C": "growth, with solid Mo2C favoured; the deposit rises steeply with a longer dose of MoH2(EtCp)2, to several layers; the precursor by itself deposits more if its residues can form Mo2C", "525 to 650 °C": "unlimited growth, with solid Mo2C favoured; the precursor by itself deposits more if its residues can form Mo2C"}, "°C": [100, 150, 200, 250, 300, 350, 400], "Mo in a cycle": [0, 0.02, 0.01, 0, 0, 4.2, 8.7], "Mo from the precursor alone, with no sink for its carbon": [0.14, 0.048, 0.032, 0, 0, 0, 0], "the same if its residues can form solids": [0.14, 0.021, 0, 7.5, 8.7, 92, 820], "Mo from the precursor alone, if its residues can form solids, and its carbon graphite, with no barrier": [0.024, 46, 110, 440, 5300, 45000, 87000], "atoms a nm² in a cycle with longer doses of MoH2(EtCp)2": {"400 °C": {"times as long": [1, 10, 100], "Mo": [8.7, 20, 110]}}, "still_changing_in_the_last_cycle": "125 to 150 °C", "earlier_cycles_that_did_grow_where_the_last_doesn't,_if_ten_or_more": {"150 °C": 39}, "C left in broken ligands by its first dose": [15, 13, 13, 13, 14, 14, 12], "at_100_°C_where_the_cycles_give_no_growth": {"left_on_each_nm2": {"O*": 8.3, "C2*": 1.9, "CCHCHCC*": 1.8, "Mo(cyclo[C(CHCH3)CHCHCHCH])(EtCp)*": 0.16}, "most_limiting_step": "Mo(cyclo[C(CHCH3)CHCHCHCH])(EtCp)* → Mo(EtCp)* + cyclo[C(CHCH3)CHCHCHCH]*, in the dose and purge of H2O. Its barrier on the bare face is 0.49 eV. Made ten times faster both ways, it raises the growth a few cycles later from 0.00053 to 0.0048, the most of 15 tried that pile up no residue. Over the last 20 of 200 more cycles the mean growth is 0.17 with that haste, and 0.011 without."}}, "rev-vdW-DF2, if every adsorbate crowds every other": {"50 to 75 °C": "no growth of Mo, with solid MoC favoured", "100 to 375 °C": "no growth of Mo, with solid C favoured", "400 to 650 °C": "no growth of Mo, with solid MoO2 favoured"}}, "one_simulated_cycle": {"about": "Cycle 80 of rev-vdW-DF2's simulation at 400 °C, on each nm². Only the largest amounts are given.", "doses": [{"dose": "MoH2(EtCp)2", "gases_given_off_less_taken_up": {"H2(g)": 4.3, "MoH2(EtCp)2(g)": -0.52, "CO(g)": 0.011}, "left_after_its_purge": {"O*": 14, "C2*": 4.9, "CCCHCHCCC*": 0.9, "C*": 0.73}}, {"dose": "H2O", "gases_given_off_less_taken_up": {"H2(g)": 8.5, "H2O(g)": -7.5, "CO(g)": 7.0, "CO2(g)": 0.25}, "left_after_its_purge": {"O*": 14, "C2*": 4.2, "C*": 1.4}}]}, "simulated_window_up_to_400_°C": {"rev-vdW-DF2": "none", "r²SCAN+rVV10": "none", "optB88-vdW": "none", "RPBE": "none", "agreement": "No functional has one.", "rev-vdW-DF2, if every adsorbate crowds every other": "none", "self-limited growth, without the window's other conditions": {"rev-vdW-DF2": "375 to 400 °C", "r²SCAN+rVV10": "400 °C", "optB88-vdW": "375 to 400 °C", "RPBE": "350 to 400 °C"}}}